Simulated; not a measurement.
{"formula": "Gd2O3", "space_group": "R-3c", "property": "magnetic ground state among collinear orders", "method": {"name": "r²SCAN", "program": "dft", "known_error": "On compounds whose moments are Gd's in our tests, it told rightly whether a magnet has a net moment or is an antiferromagnet in 74 of 88, and gave a net moment to 14 of the 68 antiferromagnets. Its competing phases and elements may have used one too. Put on one zero, their energies agreed within 0.13 meV per atom in nine of ten, but about one magnetic run in fifty ended in another state."}, "notes": ["The moments are spins alone, and a site's is that within a sphere whose radius is about 0.4 of its atom's shortest bond.", "The gap in r²SCAN is typically 20 to 30% too narrow, by our tests."], "caution": "Some of these results are doubtful; see the notes after them.", "structure": {"cell": {"a": 5.899, "c": 15.235}, "sites": [["Gd", "12c", 0, 0, 0.1406], ["O", "18e", 0.2907, 0, 0.25]], "relaxed_in": "r²SCAN", "starting_structure": "a calculated one from the Alexandria database"}, "values": {"magnetic_order": "antiferromagnetic", "kind_of_order_is_decided_in_this_method": true, "net_moment_μB_per_formula_unit": 0.0, "site_moments_μB": {"Gd": [6.85, -6.85]}, "list_of_orders": [{"order": "the ground state's order (spins opposed in all of the Gd–Gd pairs at 3.33 Å, all at 3.50 Å, none at 4.25 Å and all at 4.28 Å)", "energy_meV_per_magnetic_atom": -5.2}, {"order": "spins opposed in none of the Gd–Gd pairs at 3.33 Å, all at 3.50 Å, all at 4.25 Å and all at 4.28 Å", "energy_meV_per_magnetic_atom": -4.2}, {"order": "spins opposed in all of the Gd–Gd pairs at 3.33 Å, 2/3 at 3.50 Å, 1/3 at 4.25 Å and none at 4.28 Å", "energy_meV_per_magnetic_atom": -3.9}, {"order": "spins opposed in all of the Gd–Gd pairs at 3.33 Å, half at 3.50 Å, half at 4.25 Å and half at 4.28 Å", "energy_meV_per_magnetic_atom": -3.4}, {"order": "parallel spins", "energy_meV_per_magnetic_atom": 0}]}, "ground_state": {"method": "r²SCAN", "program": "dft", "energy_above_hull_meV_per_atom": 49}, "notes_on_the_results": {"notes": ["By their coarse meshes of k-points, the list's energies can be several meV off.", "The crystal lies 49 meV per atom above another structure of this formula, a measured one (COD 4004084) in space group Ia-3.", "Spins are opposed in all of the Gd–Gd pairs at 3.33 Å and in all at 3.50 Å. The spins form alternating (012) layers, 1.9 to 2.4 Å apart.", "This is the lowest state found from 12 collinear starts. The list's distances and energies, per Gd, are from rougher runs with fewer k-points, on the structure relaxed from parallel spins. With the full k-points, and relaxed only where that promised a gain, this state lies 5.2 meV per Gd below parallel spins. Relaxing this order promised next to no gain, so its structure is the one to which the parallel start relaxed. The list leaves out further states, from −3.4 up."]}}